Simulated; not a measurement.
{"material": "I4/mmm TiH₂(101) on P-3m1 NiTe₂(0001)", "family": "joints between two conductors", "design": {"substrate": "NiTe2", "film": "TiH2", "fit": 1}, "method": "One abrupt interface between two stoichiometric slabs in vacuum, at 0 K, with the film strained to the substrate. Indices are on the axes of each space group's standard setting. Each crystal was relaxed beforehand in r²SCAN+rVV10 in VASP. The learned potential PET-MAD ranked its faces and endings, and with D3 chose the arrangement, and but for magnetic metals and some other magnets set the film's thinning and inner displacements and each slab's far face, which DFT holds as they are. r²SCAN+rVV10 in our DFT code (PAW, 480 eV, dipole correction) relaxed up to 6 Å on each side of the interface, and the same atoms of each slab alone, for up to three pairs of endings. The values are those of the pair with the highest work of separation less the cost of its two cuts, which is the potential's less what the bare slabs gain in DFT.", "check_against_measurements": {"summary": "The works were compared with published values for 30 pairs. The 6 pairs of solid elements, whose values rest on estimated surface energies, were 0.27 J/m² off (root mean square), but the 24 of a metal on a carbide, nitride or boride, mostly measured as liquid drops and then raised by 28% (the median by which the solid metals' calculated surface energies exceed their liquids' measured surface tensions), were 1.3 J/m² too high on average, and their differences hardly beat predicting none (1.15 against 1.26 J/m²). The work functions of 41 faces, nearly all of elements, were 0.31 eV off, and 0.11 eV too low on average. Works between other compounds, and the distance, are unchecked. About a fifth of the library was added after this comparison: most of its magnets, ordered alloys and semimetals, every crystal of over 24 atoms, and those with Pr, Nd or a noble gas.", "properties": {"work of separation": {"bar": "missed, with an error in a change of 1.18 J/m², against a bar of 0.45 and 1.44 for predicting no change", "least_change_taken_as_resolved": "1.45 J/m²"}, "contact potential": {"bar": "missed, with an error in a change of 0.41 eV, against a bar of 0.30 and 0.82 for predicting no change", "least_change_taken_as_resolved": "0.45 eV"}}}, "warnings": ["Nothing tests how far the two crystals would react in time, or whether this interface could be grown. Other faces, endings or oxygen contents can give very different values."], "caution": "Some of these results are doubtful; see the notes after them.", "substrate": {"formula": "NiTe2", "space_group": "P-3m1", "lattice_lengths_A": [3.849, 3.849, 5.288], "face": "(0001)", "cells_in_the_ending": 1, "outer_planes_before_relaxing": "Te, Ni at 1.3 Å, Te at 2.6 Å", "on_the_relaxed_bare_face": "each element's outermost atom lies at a depth of 0.0 Å for Te and 1.3 Å for Ni", "bare_work_function_eV": 4.68}, "film": {"formula": "TiH2", "space_group": "I4/mmm", "lattice_lengths_A": [3.194, 3.194, 4.168], "face": "(101)", "cells_in_the_ending": 1, "outer_planes_before_relaxing": "H, Ti at 0.6 Å, H at 1.3 Å, H at 2.5 Å", "on_the_relaxed_bare_face": "each element's outermost atom lies at a depth of 0.0 Å for H and 0.9 Å for Ti", "note": "The lattice lengths are the unstrained crystal's, and the bare levels the strained film's.", "bare_work_function_eV": 4.19}, "fit": "14 cells of TiH₂(101) on 9 of NiTe₂(0001), with [10-1] along [5-4-10], in 115.5 Å² and 249 atoms; the film is strained by +2.0% and −3.5% in the plane and +0.7% along its normal", "values": {"work_of_separation_J_per_m2": 1.01, "shortest_distance_across_A": 2.54, "contact_potential_eV": -0.49}, "standard_errors": {}, "definitions": {"work_of_separation_J_per_m2": "The energy to part the interface into two relaxed slabs, with the film still strained.", "shortest_distance_across_A": "The shortest distance between an atom of the substrate and one of the film.", "contact_potential_eV": "The film's work function less the substrate's, on the bare faces that join."}, "search": ["the learned potential PET-MAD, with D3's dispersion, relaxed 32 placings, and has a work of separation of 1.13 J/m² for this one", "NiTe₂ ends, before relaxing and in one cell of its face, in Te, Ni at 1.3 Å, Te at 2.6 Å", "TiH₂ ends, before relaxing and in one cell of its face, in H, Ti at 0.6 Å, H at 1.3 Å, H at 2.5 Å"], "other_endings": [], "bonding": "shortest distance across 2.54 Å (H–Te, the film's atom first); contacts within 1.17 times their covalent radii and 0.7 Å of both atoms' shortest: Ti–Te 10.4 per nm² at 2.82–3.29 Å", "structure": {"cell_A": [[-1.925, 10.0, 0.0], [-11.547, 0.0, 0.0], [0.0, 0.0, 38.4]], "symbols": "Te Ni Te Te Ni Te Te Ni Te Te Ni Te Te Ni Te Te Ni Te Te Ni Te Te Ni Te Te Ni Te Te Ni Te Te Ni Te Te Ni Te Te Ni Te Te Ni Te Te Ni Te Te Ni Te Te Ni Te Te Ni Te Te Ni Te Te Ni Te Te Ni Te Te Ni Te Te Ni Te Te Ni Te Te Ni Te Te Ni Te Te Ni Te H Ti H H Ti H H Ti H H Ti H H Ti H H Ti H H Ti H H Ti H H Ti H H Ti H H Ti H H Ti H H Ti H H Ti H H Ti H H Ti H H Ti H H Ti H H Ti H H Ti H H Ti H H Ti H H Ti H H Ti H H Ti H H Ti H H Ti H H Ti H H Ti H H Ti H H Ti H H Ti H H Ti H H Ti H H Ti H H Ti H H Ti H H Ti H H Ti H H Ti H H Ti H H Ti H H Ti H H Ti H H Ti H H Ti H H Ti H H Ti H H Ti H H Ti H H Ti H H Ti H H Ti H H Ti H H Ti H H Ti H", "substrate_atoms": 81, "positions_from_the_learned_potential_A": [[-5.77, 1.11, 7.03], [-9.62, 9.99, 8.36], [-7.7, 2.22, 9.63], [-5.77, 1.11, 12.37], [-7.7, -0.0, 13.67], [-7.7, 2.22, 14.97], [-5.82, 1.08, 17.63], [-9.64, 9.98, 19.07], [-7.66, 2.24, 20.23], [-7.7, 4.44, 7.03], [-9.62, 3.33, 8.36], [-9.62, 5.55, 9.63], [-7.7, 4.44, 12.37], [-9.62, 3.33, 13.67], [-9.62, 5.56, 14.97], [-7.69, 4.45, 17.53], [-9.59, 3.33, 18.97], [-9.45, 5.53, 20.26], [-9.62, 7.77, 7.03], [-11.55, 6.66, 8.36], [-11.55, 8.88, 9.63], [-9.62, 7.78, 12.37], [-11.55, 6.67, 13.67], [-11.55, 8.89, 14.97], [-9.63, 7.79, 17.68], [-11.51, 6.63, 19.03], [-11.59, 8.79, 20.39], [-1.92, 1.11, 7.03], [-5.77, 9.99, 8.36], [-3.85, 2.22, 9.63], [-1.92, 1.11, 12.37], [-3.85, -0.0, 13.67], [-3.85, 2.22, 14.97], [-1.89, 1.15, 17.73], [-3.89, 0.04, 19.01], [-3.93, 2.37, 20.21], [-3.85, 4.44, 7.03], [-5.77, 3.33, 8.36], [-5.77, 5.55, 9.63], [-3.85, 4.44, 12.37], [-5.77, 3.33, 13.67], [-5.77, 5.56, 14.97], [-3.83, 4.44, 17.5], [-5.79, 3.35, 18.8], [-5.73, 5.54, 20.1], [-5.77, 7.77, 7.03], [-7.7, 6.66, 8.36], [-7.7, 8.88, 9.63], [-5.77, 7.78, 12.37], [-7.7, 6.67, 13.67], [-7.7, 8.89, 14.97], [-5.8, 7.86, 17.6], [-7.66, 6.69, 18.89], [-7.71, 8.89, 20.36], [-9.62, 1.11, 7.03], [-1.92, 9.99, 8.36], [-11.55, 2.22, 9.63], [-9.62, 1.11, 12.37], [0.0, 0.0, 13.67], [-11.55, 2.22, 14.97], [-9.71, 1.09, 17.79], [-1.96, 9.94, 19.05], [-11.68, 2.23, 20.84], [-11.55, 4.44, 7.03], [-1.92, 3.33, 8.36], [-1.93, 5.55, 9.63], [-11.55, 4.44, 12.37], [-1.92, 3.33, 13.67], [-1.92, 5.56, 14.97], [-11.5, 4.38, 17.72], [-1.93, 3.35, 18.97], [-1.96, 5.58, 20.19], [-1.92, 7.77, 7.03], [-3.85, 6.66, 8.36], [-3.85, 8.88, 9.63], [-1.92, 7.78, 12.37], [-3.85, 6.67, 13.67], [-3.85, 8.89, 14.97], [-1.87, 7.75, 17.63], [-3.85, 6.66, 18.8], [-3.94, 8.8, 20.21], [-4.99, 2.52, 31.37], [-4.67, 0.82, 30.57], [-5.31, 4.07, 29.96], [-4.66, 0.75, 28.72], [-5.3, 4.0, 28.05], [-4.99, 2.26, 27.41], [-5.31, 3.9, 26.15], [-5.01, 2.16, 25.5], [-4.66, 0.43, 24.79], [-5.06, 2.09, 23.6], [-6.81, 2.6, 22.94], [-5.38, 3.69, 22.32], [-2.93, 0.38, 31.37], [-4.53, 8.67, 30.57], [-3.25, 1.93, 29.96], [-4.52, 8.61, 28.72], [-3.24, 1.86, 28.05], [-2.92, 0.12, 27.41], [-3.27, 1.74, 26.16], [-2.93, 0.0, 25.53], [-4.51, 8.27, 24.88], [-4.81, 9.96, 23.63], [-4.62, 0.42, 22.87], [-3.11, 1.47, 22.44], [-2.79, 8.23, 31.37], [-2.47, 6.53, 30.57], [-3.11, 9.79, 29.96], [-2.46, 6.46, 28.72], [-3.1, 9.72, 28.05], [-2.79, 7.98, 27.41], [-3.1, 9.6, 26.16], [-2.77, 7.86, 25.52], [-2.48, 6.13, 24.86], [-2.7, 7.78, 23.63], [-4.41, 8.25, 22.97], [-2.99, 9.4, 22.48], [-5.95, 7.52, 31.37], [-5.63, 5.82, 30.57], [-6.28, 9.07, 29.96], [-5.62, 5.75, 28.72], [-6.26, 9.0, 28.05], [-5.95, 7.26, 27.41], [-6.28, 8.91, 26.15], [-5.94, 7.17, 25.51], [-5.64, 5.44, 24.84], [-5.91, 7.16, 23.61], [-7.65, 7.65, 22.93], [-6.11, 8.68, 22.41], [-3.89, 5.38, 31.37], [-3.57, 3.67, 30.57], [-4.21, 6.93, 29.96], [-3.56, 3.61, 28.72], [-4.2, 6.86, 28.05], [-3.89, 5.12, 27.41], [-4.2, 6.76, 26.15], [-3.9, 5.02, 25.5], [-3.6, 3.28, 24.87], [-3.93, 4.93, 23.6], [-5.65, 5.43, 22.92], [-4.19, 6.53, 22.31], [-1.83, 3.23, 31.37], [-1.51, 1.53, 30.57], [-2.15, 4.79, 29.96], [-1.5, 1.46, 28.72], [-2.14, 4.72, 28.05], [-1.82, 2.98, 27.41], [-2.14, 4.64, 26.16], [-1.87, 2.89, 25.56], [-1.51, 1.13, 24.95], [-1.94, 2.8, 23.67], [-3.65, 3.17, 22.96], [-2.23, 4.28, 22.43], [-11.31, 1.09, 31.37], [-12.92, 9.39, 30.57], [-11.64, 2.65, 29.96], [-12.91, 9.32, 28.72], [-11.62, 2.58, 28.05], [-11.31, 0.83, 27.41], [-11.62, 2.48, 26.15], [-11.29, 0.71, 25.55], [-12.88, 8.98, 24.88], [-11.22, 0.6, 23.67], [-1.44, 1.08, 23.1], [-11.64, 2.27, 23.77], [-11.18, 8.95, 31.37], [-10.85, 7.25, 30.57], [-9.58, 0.5, 29.96], [-10.84, 7.18, 28.72], [-9.56, 0.43, 28.05], [-11.17, 8.69, 27.41], [-9.53, 0.32, 26.16], [-11.13, 8.6, 25.49], [-10.85, 6.87, 24.78], [-11.07, 8.57, 23.59], [-12.82, 8.92, 22.98], [-9.58, 0.23, 22.45], [-12.28, 6.09, 31.37], [-11.95, 4.39, 30.57], [-12.6, 7.65, 29.96], [-11.94, 4.32, 28.72], [-12.59, 7.58, 28.05], [-12.27, 5.83, 27.41], [-12.55, 7.49, 26.16], [-12.27, 5.76, 25.51], [-11.97, 4.01, 24.93], [-12.29, 5.69, 23.62], [-2.48, 6.03, 22.95], [-12.67, 7.19, 22.37], [-10.21, 3.95, 31.37], [-9.89, 2.25, 30.57], [-10.54, 5.5, 29.96], [-9.88, 2.18, 28.72], [-10.52, 5.43, 28.05], [-10.21, 3.69, 27.41], [-10.52, 5.38, 26.15], [-10.19, 3.64, 25.56], [-9.88, 1.88, 24.93], [-10.21, 3.66, 23.68], [-12.03, 3.94, 23.06], [-10.68, 5.06, 22.44], [-8.15, 1.8, 31.37], [-7.83, 0.1, 30.57], [-8.48, 3.36, 29.96], [-7.82, 0.03, 28.72], [-8.46, 3.29, 28.05], [-8.15, 1.55, 27.41], [-8.45, 3.19, 26.16], [-8.13, 1.45, 25.5], [-9.74, 9.74, 24.74], [-8.16, 1.43, 23.59], [-9.91, 1.91, 23.06], [-8.57, 3.09, 22.46], [-8.01, 9.66, 31.37], [-7.69, 7.96, 30.57], [-6.41, 1.22, 29.96], [-7.68, 7.89, 28.72], [-6.4, 1.15, 28.05], [-8.01, 9.41, 27.41], [-6.4, 1.05, 26.15], [-8.01, 9.33, 25.48], [-7.68, 7.6, 24.84], [-8.0, 9.36, 23.58], [-9.73, 9.75, 22.79], [-6.36, 0.92, 22.32], [-9.11, 6.8, 31.37], [-8.79, 5.1, 30.57], [-9.44, 8.36, 29.96], [-8.78, 5.03, 28.72], [-9.43, 8.29, 28.05], [-9.11, 6.55, 27.41], [-9.4, 8.23, 26.15], [-9.11, 6.5, 25.5], [-8.8, 4.76, 24.88], [-9.13, 6.53, 23.61], [-10.86, 6.85, 22.84], [-9.43, 7.97, 22.31], [-7.05, 4.66, 31.37], [-6.73, 2.96, 30.57], [-7.38, 6.22, 29.96], [-6.72, 2.89, 28.72], [-7.36, 6.15, 28.05], [-7.05, 4.41, 27.41], [-7.37, 6.07, 26.15], [-7.05, 4.33, 25.51], [-6.75, 2.6, 24.85], [-7.1, 4.34, 23.61], [-8.86, 4.82, 22.97], [-7.39, 5.9, 22.35]], "relaxed_positions_A": [[-5.77, 1.11, 7.03], [-9.62, 9.99, 8.36], [-7.7, 2.22, 9.63], [-5.77, 1.11, 12.37], [-7.7, 0.0, 13.67], [-7.7, 2.22, 14.97], [-5.83, 1.04, 17.59], [-9.65, 9.93, 19.07], [-7.64, 2.21, 20.22], [-7.7, 4.44, 7.03], [-9.62, 3.33, 8.36], [-9.62, 5.55, 9.63], [-7.7, 4.44, 12.37], [-9.62, 3.33, 13.67], [-9.62, 5.56, 14.97], [-7.67, 4.38, 17.46], [-9.53, 3.29, 18.89], [-9.46, 5.46, 20.23], [-9.62, 7.77, 7.03], [-11.55, 6.66, 8.36], [-11.55, 8.88, 9.63], [-9.62, 7.78, 12.37], [-11.55, 6.67, 13.67], [-11.55, 8.89, 14.97], [-9.64, 7.75, 17.64], [-11.52, 6.6, 18.97], [-11.64, 8.75, 20.35], [-1.92, 1.11, 7.03], [-5.77, 9.99, 8.36], [-3.85, 2.22, 9.63], [-1.92, 1.11, 12.37], [-3.85, 0.0, 13.67], [-3.85, 2.22, 14.97], [-1.9, 1.13, 17.7], [-3.91, 0.0, 18.96], [-3.91, 2.35, 20.19], [-3.85, 4.44, 7.03], [-5.77, 3.33, 8.36], [-5.77, 5.55, 9.63], [-3.85, 4.44, 12.37], [-5.77, 3.33, 13.67], [-5.77, 5.56, 14.97], [-3.83, 4.41, 17.43], [-5.76, 3.31, 18.75], [-5.75, 5.5, 20.07], [-5.77, 7.77, 7.03], [-7.7, 6.66, 8.36], [-7.7, 8.88, 9.63], [-5.77, 7.78, 12.37], [-7.7, 6.67, 13.67], [-7.7, 8.89, 14.97], [-5.81, 7.82, 17.56], [-7.67, 6.62, 18.82], [-7.72, 8.83, 20.34], [-9.62, 1.11, 7.03], [-1.92, 9.99, 8.36], [-11.55, 2.22, 9.63], [-9.62, 1.11, 12.37], [0.0, 0.0, 13.67], [-11.55, 2.22, 14.97], [-9.71, 1.02, 17.77], [-1.99, 9.87, 18.97], [-11.68, 2.18, 20.9], [-11.55, 4.44, 7.03], [-1.92, 3.33, 8.36], [-1.93, 5.55, 9.63], [-11.55, 4.44, 12.37], [-1.92, 3.33, 13.67], [-1.92, 5.56, 14.97], [-11.48, 4.33, 17.69], [-1.95, 3.36, 18.88], [-1.97, 5.57, 20.17], [-1.92, 7.77, 7.03], [-3.85, 6.66, 8.36], [-3.85, 8.88, 9.63], [-1.92, 7.78, 12.37], [-3.85, 6.67, 13.67], [-3.85, 8.89, 14.97], [-1.89, 7.69, 17.57], [-3.87, 6.62, 18.74], [-3.98, 8.77, 20.18], [-5.02, 2.53, 31.45], [-4.7, 0.83, 30.65], [-5.34, 4.09, 30.04], [-4.69, 0.76, 28.8], [-5.33, 4.02, 28.13], [-5.02, 2.28, 27.49], [-5.32, 3.92, 26.22], [-5.02, 2.18, 25.56], [-4.67, 0.45, 24.88], [-5.07, 2.12, 23.63], [-6.82, 2.6, 22.93], [-5.37, 3.7, 22.29], [-2.96, 0.39, 31.45], [-4.56, 8.69, 30.65], [-3.28, 1.94, 30.04], [-4.55, 8.62, 28.8], [-3.27, 1.87, 28.13], [-2.95, 0.13, 27.49], [-3.28, 1.76, 26.23], [-2.93, 0.01, 25.58], [-4.52, 8.29, 24.91], [-4.81, 9.96, 23.68], [-4.63, 0.42, 22.97], [-3.14, 1.47, 22.44], [-2.82, 8.25, 31.45], [-2.5, 6.54, 30.65], [-3.14, 9.8, 30.04], [-2.49, 6.48, 28.8], [-3.13, 9.73, 28.13], [-2.82, 7.99, 27.49], [-3.11, 9.61, 26.23], [-2.78, 7.87, 25.57], [-2.49, 6.14, 24.9], [-2.7, 7.79, 23.64], [-4.41, 8.26, 22.96], [-2.99, 9.42, 22.43], [-5.98, 7.53, 31.45], [-5.66, 5.83, 30.65], [-6.31, 9.09, 30.04], [-5.65, 5.76, 28.8], [-6.29, 9.02, 28.13], [-5.98, 7.28, 27.49], [-6.28, 8.91, 26.22], [-5.95, 7.18, 25.55], [-5.65, 5.46, 24.87], [-5.9, 7.17, 23.61], [-7.64, 7.67, 22.94], [-6.12, 8.72, 22.39], [-3.92, 5.39, 31.45], [-3.6, 3.69, 30.65], [-4.24, 6.94, 30.04], [-3.59, 3.62, 28.8], [-4.23, 6.87, 28.13], [-3.92, 5.13, 27.49], [-4.21, 6.77, 26.22], [-3.91, 5.03, 25.55], [-3.61, 3.29, 24.91], [-3.92, 4.95, 23.61], [-5.64, 5.44, 22.91], [-4.17, 6.53, 22.26], [-1.86, 3.25, 31.45], [-1.54, 1.54, 30.65], [-2.18, 4.8, 30.04], [-1.53, 1.48, 28.8], [-2.17, 4.73, 28.13], [-1.85, 2.99, 27.49], [-2.16, 4.64, 26.23], [-1.87, 2.89, 25.62], [-1.5, 1.15, 24.99], [-1.92, 2.82, 23.68], [-3.65, 3.17, 22.97], [-2.2, 4.28, 22.39], [-11.34, 1.1, 31.45], [-12.95, 9.4, 30.65], [-11.67, 2.66, 30.04], [-12.94, 9.33, 28.8], [-11.65, 2.59, 28.13], [-11.34, 0.85, 27.49], [-11.64, 2.48, 26.23], [-11.29, 0.7, 25.63], [-12.89, 8.99, 24.92], [-11.23, 0.6, 23.67], [-1.45, 1.08, 23.13], [-11.63, 2.29, 23.71], [-11.21, 8.96, 31.45], [-10.88, 7.26, 30.65], [-9.6, 0.52, 30.04], [-10.87, 7.19, 28.8], [-9.59, 0.45, 28.13], [-11.2, 8.7, 27.49], [-9.54, 0.34, 26.23], [-11.15, 8.6, 25.57], [-10.85, 6.88, 24.88], [-11.08, 8.59, 23.65], [-12.8, 8.9, 23.0], [-9.57, 0.23, 22.42], [-12.31, 6.1, 31.45], [-11.98, 4.4, 30.65], [-12.63, 7.66, 30.04], [-11.97, 4.33, 28.8], [-12.62, 7.59, 28.13], [-12.3, 5.85, 27.49], [-12.58, 7.49, 26.23], [-12.28, 5.75, 25.57], [-11.98, 4.01, 24.95], [-12.27, 5.69, 23.67], [-2.45, 6.02, 22.95], [-12.62, 7.17, 22.36], [-10.24, 3.96, 31.45], [-9.92, 2.26, 30.65], [-10.57, 5.52, 30.04], [-9.91, 2.19, 28.8], [-10.55, 5.45, 28.13], [-10.24, 3.7, 27.49], [-10.53, 5.38, 26.23], [-10.21, 3.63, 25.62], [-9.9, 1.89, 24.96], [-10.19, 3.66, 23.68], [-11.99, 3.95, 23.07], [-10.65, 5.09, 22.43], [-8.18, 1.82, 31.45], [-7.86, 0.12, 30.65], [-8.51, 3.37, 30.04], [-7.85, 0.05, 28.8], [-8.49, 3.3, 28.13], [-8.18, 1.56, 27.49], [-8.46, 3.21, 26.22], [-8.14, 1.47, 25.57], [-9.75, 9.75, 24.86], [-8.15, 1.45, 23.65], [-9.9, 1.9, 23.08], [-8.58, 3.1, 22.42], [-8.04, 9.67, 31.45], [-7.72, 7.97, 30.65], [-6.44, 1.23, 30.04], [-7.71, 7.9, 28.8], [-6.43, 1.16, 28.13], [-8.04, 9.42, 27.49], [-6.41, 1.07, 26.22], [-8.02, 9.33, 25.56], [-7.69, 7.62, 24.88], [-8.0, 9.35, 23.64], [-9.74, 9.76, 22.92], [-6.37, 0.9, 22.34], [-9.14, 6.82, 31.45], [-8.82, 5.12, 30.65], [-9.47, 8.37, 30.04], [-8.81, 5.05, 28.8], [-9.45, 8.3, 28.13], [-9.14, 6.56, 27.49], [-9.42, 8.22, 26.22], [-9.1, 6.49, 25.57], [-8.81, 4.77, 24.91], [-9.08, 6.54, 23.66], [-10.84, 6.85, 22.98], [-9.43, 8.0, 22.35], [-7.08, 4.67, 31.45], [-6.76, 2.97, 30.65], [-7.41, 6.23, 30.04], [-6.75, 2.9, 28.8], [-7.39, 6.16, 28.13], [-7.08, 4.42, 27.49], [-7.36, 6.08, 26.22], [-7.06, 4.34, 25.56], [-6.76, 2.61, 24.88], [-7.08, 4.34, 23.61], [-8.84, 4.84, 22.99], [-7.39, 5.92, 22.31]], "largest_force_eV_per_A": 0.066}, "notes_on_the_results": {"warnings": ["The joined cell has rearranged, moving an atom of H in TiH₂ by 1.3 Å, and another search could end elsewhere."]}, "run_times": ["structure search with the learned potential PET-MAD and D3 (249 atoms): 483 s on 16 vCPUs (AMD EPYC).", "r²SCAN+rVV10 relaxation of a slab in our DFT code, 3 runs (81 to 249 atoms): 68 to 657 s each on 16 vCPUs (AMD EPYC).", "r²SCAN+rVV10 single point of a slab in our DFT code (249 atoms): 349 s on 60 vCPUs (Intel Xeon).", "r²SCAN+rVV10 single point of a slab in our DFT code, 2 runs (81 to 168 atoms): 109 to 152 s each on 16 vCPUs (AMD EPYC)."]}